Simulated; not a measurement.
{"formula": "SrO2", "space_group": "Pnma", "property": "refractive index and optical absorption", "method": {"name": "r²SCAN by independent particles, moved to HSE06's gap, without excitons, local fields, phonons or spin–orbit coupling", "program": "dft", "known_error": "In our tests on 54 crystals with direct gaps over 1.2 eV, it missed the refractive index measured below the gap by 3% on average, while Abbe numbers were about a quarter too high, and absorption near the edge was often only half the measured."}, "notes": ["Local fields, which are strong in a molecule or a molecular ion, would lower the index most along its bonds, and can halve the birefringence.", "Coordinates of k are in the reciprocal axes of the conventional cell.", "The remaining notes are on the crystal's structure and ground state.", "The crystal's structure is within 0.1 Å of space group Immm.", "The gap in r²SCAN is typically 20 to 30% too narrow, by our tests."], "caution": "The crystal's structure or ground state is in some doubt; see the notes after the results.", "values": {"refractive_index_at_long_wavelengths": 1.69, "electronic_permittivity": 2.86, "refractive_index_at_589_nm": 1.71, "refractive_index_at_589_nm_by_polarisation": {"along a": 1.64, "along b": 1.66, "along c": 1.82}, "birefringence_at_long_wavelengths": 0.175, "birefringence_at_589_nm": 0.18, "abbe_number": 54, "onset_of_direct_absorption_at_1_per_μm_eV": 4.4, "onset_above_band_gap_eV": 0.15, "onset_of_direct_absorption_at_10_per_μm_eV": 7.26, "direct_absorption_at_589_nm_per_μm": 0, "efficiency_of_an_ideal_solar_cell_0.5_μm_thick_by_direct_absorption_percent": 0.0}, "structure": {"cell": {"a": 8.462, "b": 4.895, "c": 4.402}, "sites": [["Sr", "4c", 0.125, 0.25, 0.2428], ["O", "4c", 0.3706, 0.25, 0.5742], ["O", "4c", 0.3797, 0.25, 0.9137]], "relaxed_in": "r²SCAN", "starting_structure": "a calculated one from the Alexandria database"}, "ground_state": {"method": "r²SCAN", "program": "dft", "energy_above_hull_meV_per_atom": 23, "magnetic_order": "none"}, "notes_on_the_results": {"notes": ["Every transition is moved up by 1.54 eV, which makes the least direct gap 4.38 eV, as in HSE06. The band gap in HSE06 is 4.25 eV, and without phonons nothing is absorbed between the two. The calculated cell is nearly 4 copies of a smaller one, whose bands it folds together, so the least direct gap here may be an indirect gap of that smaller cell.", "The transition across r²SCAN's least direct gap, at a point near k = (0.04, 0.02, 0.47) in this cell's folded zone, is weak: its Kane energy 2|p|²/m is 0.22 eV, as a mean over polarisations (0.67 along a, 0.00 along b and 0.00 along c). That is summed over the 2 transitions within about 0.03 eV of the lowest. No transition at that point up to 3.0 eV higher has a mean Kane energy of 1 eV.", "Some polarisation reaches 1 per μm at 4.38 eV, and at 5.28 eV all of them do, a spread of 0.90 eV. By axis, it is first reached at 4.38 eV along a, 5.28 eV along b and 4.87 eV along c.", "Up to 11 eV, the mean ε₂, smoothed by 0.1 eV, has peaks of 0.44 at 6.4 eV, 0.51 at 7.3 eV, 5.6 at 9.7 eV and 4.8 at 10.6 eV.", "The onsets share the error of HSE06's gap. In our tests on crystals other than halides to which it gave 4 to 6 eV, HSE06 missed 14 measured band gaps by 0.4 eV on average, nearly always too narrow, and 28 edges of absorption by as much, either way.", "The remaining notes are on the crystal's structure and ground state.", "The crystal's relaxation moved far from the starting structure.", "The crystal lies 23 meV per atom above another structure of this formula, one from OQMD in space group C2/c.", "Another structure of this formula, a measured one (COD 1010114) in space group I4/mmm, lies 13 meV per atom below the crystal."]}, "run_times": {"this_property": ["HSE06 single point with band energies (12 atoms, 75 k-points, bands at 6 k-points): 23 s on 16 vCPUs (AMD EPYC).", "r²SCAN single point with independent-particle optics (12 atoms, 100 k-points, 50-point k-mesh for the optics, 103 bands, k·p interpolation between the k-points): 55 s on 4 vCPUs (AMD EPYC).", "r²SCAN single point with independent-particle optics (12 atoms, 100 k-points, 1 k-point for the optics, 40 empty bands): 10 s on 4 vCPUs (AMD EPYC).", "Together these used 10 vCPU-minutes."]}}